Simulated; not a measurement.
{"material": "amorphous SiO₂/largely crystalline HfO₂ with an oxide layer of 75% Ac and 25% Mg", "family": "dipole layers between amorphous silica and largely crystalline hafnia", "design": {"dopant": "Mg", "codopant": "Ac", "share": 75}, "added_cations_1e14_per_cm2": {"Ac": 5.44, "Mg": 1.81}, "method": "Learned potentials made this structure. NEP89 quenched the two films, and PET-MAD relaxed them, and then, with every mass set to 25 u, melted the middle of the stack at 5000 K, held it at 3200 K for 4.5 ps, cooled it to 1400 K in 9 ps and then to 100 K, and relaxed it. r²SCAN at 500 eV (PAW, Γ point, dipole correction) then relaxed it for up to 12 steps, towards 0.12 eV/Å. Atoms tagged 0 stayed where the potentials put them, and those tagged 2 moved as one body. The undoped stacks' and crystalline oxides' values were calculated beforehand in the DFT code, with the same PAW files. A threshold shift is the vacuum step of a blank, which is the same stack with a layer of HfO₂, less this stack's.", "check_against_measurements": "This method missed its check: for six elements, differences between mean shifts were 0.32 V off, where 0.25 was allowed and predicting no change gives 0.44. That supports a large change's direction, and not its size. The other quantities are unchecked. No measured shift was compared for Ac.", "limits": "There is no silicon channel, gate metal or fixed charge, and the layer was put at the interface by hand. The potentials have no explicit long-range electrostatics. PET-MAD's energies favour large dipoles more than r²SCAN's do, so it probably exaggerates differences between layers. The slab's free faces can set its gap. The melt's height is fixed by an assumed volume for each oxide, which the added thickness mostly repeats.", "note": "This is one small glass. Its step scatters from glass to glass by 0.6 to 1.2 V, depending on the layer, so only the mean of many is a prediction. A state's shares are as the DFT code divides it among the atoms, and another division would give other shares.", "zero_of_the_shifts": "The blank only adds HfO₂ to HfO₂, which should shift nothing, yet its vacuum step lies 0.26 ± 0.05 V from that of the stack with no layer, for an unknown cause. So the zero of these shifts is unsure by about that much, and those from the blank were mostly more negative than the measured ones.", "threshold_shift_of_all_cells_V": {"mean": -0.437, "standard_error": 0.076, "cells": 127, "mean_from_the_stack_with_no_layer": -0.168}, "r2SCAN": {"vacuum_step_hafnia_less_silica_eV": -1.734, "slab_gap_eV": 3.854, "highest_filled_state_shares": {"O": 0.94, "Si": 0.03, "Hf": 0.0, "Ac": 0.02, "Mg": 0.0}, "lowest_empty_state_shares": {"O": 0.41, "Si": 0.0, "Hf": 0.57, "Ac": 0.02, "Mg": 0.0}, "threshold_shift_V": 0.24, "largest_force_left_eV_per_angstrom": 0.081, "dopants": {"Ac": {"effective_coordination_number": 5.62, "oxygen_bond_angstrom": 2.546, "share_of_its_oxygens_on_Si": 0.47, "share_of_its_oxygens_on_Hf": 0.69}, "Mg": {"effective_coordination_number": 3.95, "oxygen_bond_angstrom": 2.0, "share_of_its_oxygens_on_Si": 0.5, "share_of_its_oxygens_on_Hf": 0.62}}, "Si_O_Si_bridges": 40, "oxygens_on_one_Si": 16, "O_O_bonds": 0}, "HSE06_on_that_structure": {"vacuum_step_hafnia_less_silica_eV": -1.907, "slab_gap_eV": 4.88}, "structure_from_the_learned_potentials": {"cell_angstrom": [10.5, 10.5, 29.0], "elements": "O Si Si O O Si Si O O Si O O Si O O O O O Si O O O O O O O O O Si O O Si O O O Si Si O O O Si O O O Si O O Si O O Si Si Si O Si O O O O Si O O Si Si Si O Si Si O O O O Hf Hf O Hf Hf O O O Hf Hf O O O O O O O O O O Hf O O O Hf Hf Hf O O O O O O Hf O Hf O O O O O O O O O Hf Hf Hf O O O Hf O O O Hf O O Hf Hf Hf O O Hf O O Hf O O Hf O Hf Ac O Ac O O O O O O Ac Ac Ac O O Mg Mg O Ac O", "tags": "1000101111101001001100001010101011101111000010000101110001101010001001101211121122121222121222211212211122211212112222212111111212112122221111221111111111111111111", "positions_angstrom": [[0.826, 8.466, 9.863], [2.773, 7.508, 5.93], [5.548, 6.995, 6.734], [3.584, 1.217, 7.675], [6.322, 6.334, 12.231], [3.217, 6.475, 8.44], [0.07, 4.347, 10.174], [0.616, 8.611, 13.506], [4.946, 8.444, 13.147], [6.364, 7.966, 12.445], [10.367, 0.263, 9.688], [2.497, 7.604, 7.529], [4.811, 3.582, 14.229], [8.548, 8.969, 5.772], [0.393, 4.509, 6.508], [1.825, 6.67, 12.264], [6.854, 7.806, 7.246], [10.115, 5.268, 8.871], [3.87, 1.146, 9.252], [6.361, 8.656, 10.983], [9.142, 8.653, 8.342], [6.147, 5.694, 5.972], [2.276, 0.732, 5.542], [8.913, 0.657, 7.309], [3.99, 5.137, 11.707], [10.33, 0.14, 5.164], [3.616, 0.164, 13.377], [8.212, 4.478, 7.215], [4.776, 9.8, 14.102], [4.796, 1.503, 5.392], [2.406, 1.068, 9.952], [2.027, 4.667, 6.462], [3.074, 6.791, 10.012], [6.441, 0.709, 11.751], [4.792, 2.4, 9.722], [0.05, 9.358, 8.762], [6.06, 3.294, 9.254], [6.416, 7.612, 15.713], [4.696, 10.342, 9.838], [5.808, 3.856, 12.937], [6.69, 4.342, 6.673], [7.545, 0.778, 5.048], [4.416, 7.71, 5.777], [2.776, 3.269, 6.052], [6.229, 10.224, 10.52], [5.593, 3.934, 7.815], [2.401, 5.958, 5.494], [9.656, 5.201, 7.324], [9.346, 6.672, 6.713], [1.029, 1.195, 12.039], [8.824, 0.057, 5.777], [5.579, 4.977, 11.746], [2.583, 5.761, 11.205], [1.632, 4.646, 10.583], [1.202, 10.078, 5.87], [2.55, 5.073, 7.95], [4.798, 6.534, 8.094], [9.611, 4.715, 11.396], [6.236, 4.442, 10.39], [6.364, 1.635, 5.805], [7.541, 2.557, 9.18], [6.475, 1.238, 7.388], [0.827, 1.367, 10.429], [3.366, 1.736, 6.159], [7.773, 1.135, 8.371], [0.888, 9.844, 7.46], [0.656, 8.167, 15.062], [8.456, 7.984, 7.037], [6.737, 3.186, 5.56], [9.595, 7.988, 15.617], [7.393, 10.467, 9.417], [1.851, 8.677, 5.276], [4.465, 0.485, 19.424], [4.369, 2.207, 23.526], [0.458, 2.63, 19.025], [7.372, 6.101, 19.041], [8.038, 9.714, 19.354], [2.618, 1.059, 23.95], [6.302, 10.249, 14.463], [4.6, 1.166, 17.478], [2.616, 10.125, 22.423], [6.122, 10.123, 22.421], [3.23, 3.608, 13.984], [4.369, 3.46, 21.944], [7.834, 9.682, 17.353], [6.121, 8.75, 23.891], [9.619, 8.749, 23.902], [7.88, 8.712, 21.939], [6.15, 10.035, 20.169], [2.617, 6.311, 23.951], [3.46, 6.714, 17.1], [4.369, 0.736, 22.135], [9.616, 4.869, 22.427], [7.868, 5.988, 22.131], [6.12, 1.058, 23.949], [8.307, 7.742, 19.426], [7.584, 2.95, 19.833], [4.368, 7.458, 23.523], [4.898, 7.947, 16.95], [0.861, 8.712, 21.939], [7.871, 3.462, 21.942], [9.864, 10.29, 20.231], [8.952, 0.254, 14.849], [3.045, 2.002, 19.836], [0.868, 0.739, 22.134], [2.616, 4.871, 22.429], [4.368, 5.985, 22.136], [1.112, 0.848, 19.825], [9.22, 4.691, 20.142], [6.12, 3.5, 23.897], [1.545, 9.122, 15.956], [7.871, 0.739, 22.131], [0.99, 6.528, 15.2], [6.08, 4.806, 20.323], [0.868, 3.46, 21.947], [2.615, 8.751, 23.891], [6.119, 6.31, 23.95], [7.871, 2.206, 23.525], [6.119, 4.872, 22.426], [9.826, 5.685, 16.218], [4.37, 8.71, 21.939], [0.056, 3.864, 16.061], [0.698, 5.531, 18.015], [7.897, 9.148, 15.4], [4.178, 9.374, 15.573], [5.234, 2.168, 14.868], [2.638, 4.95, 20.234], [7.87, 7.458, 23.522], [4.013, 9.289, 18.25], [9.614, 3.498, 23.901], [2.742, 0.098, 16.56], [5.835, 2.754, 16.845], [0.865, 7.459, 23.524], [8.293, 1.394, 18.945], [9.616, 6.306, 23.951], [9.619, 10.12, 22.425], [9.619, 1.055, 23.952], [0.866, 5.986, 22.135], [4.276, 3.632, 19.786], [1.347, 0.288, 18.0], [2.7, 10.036, 20.323], [0.643, 4.457, 19.613], [2.619, 3.5, 23.902], [0.868, 2.205, 23.529], [3.467, 7.523, 19.848], [8.684, 5.483, 14.566], [7.499, 1.69, 13.578], [5.709, 2.151, 19.836], [7.063, 3.862, 18.182], [1.945, 1.522, 15.529], [5.654, 7.087, 18.698], [0.182, 2.75, 9.872], [5.358, 4.568, 15.452], [2.512, 4.691, 16.232], [9.663, 6.617, 12.705], [9.785, 1.669, 16.723], [7.587, 2.421, 15.98], [8.099, 5.956, 17.195], [6.971, 5.754, 15.493], [2.328, 1.713, 13.583], [7.722, 8.225, 13.284], [2.215, 9.051, 11.68], [4.236, 3.861, 17.835]]}, "structure_after_r2SCAN": {"cell_angstrom": [10.5, 10.5, 29.0], "elements": "O Si Si O O Si Si O O Si O O Si O O O O O Si O O O O O O O O O Si O O Si O O O Si Si O O O Si O O O Si O O Si O O Si Si Si O Si O O O O Si O O Si Si Si O Si Si O O O O Hf Hf O Hf Hf O O O Hf Hf O O O O O O O O O O Hf O O O Hf Hf Hf O O O O O O Hf O Hf O O O O O O O O O Hf Hf Hf O O O Hf O O O Hf O O Hf Hf Hf O O Hf O O Hf O O Hf O Hf Ac O Ac O O O O O O Ac Ac Ac O O Mg Mg O Ac O", "tags": "1000101111101001001100001010101011101111000010000101110001101010001001101211121122121222121222211212211122211212112222212111111212112122221111221111111111111111111", "positions_angstrom": [[0.791, 8.412, 9.813], [2.773, 7.508, 5.93], [5.548, 6.995, 6.734], [3.584, 1.217, 7.675], [6.205, 6.316, 12.204], [3.217, 6.475, 8.44], [0.048, 4.301, 10.137], [0.295, 8.588, 13.438], [4.749, 8.46, 12.987], [6.192, 7.958, 12.358], [10.351, 0.243, 9.673], [2.497, 7.604, 7.529], [4.553, 3.554, 14.092], [8.548, 8.969, 5.772], [0.393, 4.509, 6.508], [1.691, 6.632, 12.235], [6.854, 7.806, 7.246], [10.115, 5.268, 8.871], [3.85, 1.123, 9.246], [6.288, 8.564, 10.857], [9.142, 8.653, 8.342], [6.147, 5.694, 5.972], [2.276, 0.732, 5.542], [8.913, 0.657, 7.309], [3.894, 5.134, 11.669], [10.33, 0.14, 5.164], [3.428, 0.18, 13.213], [8.212, 4.478, 7.215], [4.538, 9.799, 13.976], [4.796, 1.503, 5.392], [2.385, 1.073, 9.938], [2.027, 4.667, 6.462], [3.022, 6.781, 10.001], [6.269, 0.591, 11.689], [4.782, 2.371, 9.726], [0.05, 9.358, 8.762], [6.038, 3.276, 9.25], [6.049, 7.56, 15.561], [4.663, 10.281, 9.704], [5.65, 3.822, 12.879], [6.69, 4.342, 6.673], [7.545, 0.778, 5.048], [4.416, 7.71, 5.777], [2.776, 3.269, 6.052], [6.16, 10.142, 10.426], [5.593, 3.934, 7.815], [2.401, 5.958, 5.494], [9.656, 5.201, 7.324], [9.346, 6.672, 6.713], [0.915, 1.238, 11.966], [8.824, 0.057, 5.777], [5.472, 4.966, 11.703], [2.486, 5.759, 11.179], [1.602, 4.592, 10.546], [1.202, 10.078, 5.87], [2.55, 5.073, 7.95], [4.798, 6.534, 8.094], [9.575, 4.602, 11.357], [6.188, 4.446, 10.368], [6.364, 1.635, 5.805], [7.531, 2.549, 9.19], [6.475, 1.238, 7.388], [0.8, 1.38, 10.364], [3.366, 1.736, 6.159], [7.773, 1.135, 8.371], [0.888, 9.844, 7.46], [0.33, 8.14, 14.986], [8.456, 7.984, 7.037], [6.737, 3.186, 5.56], [9.292, 7.965, 15.602], [7.378, 10.45, 9.391], [1.851, 8.677, 5.276], [4.016, 0.471, 19.286], [3.87, 2.187, 23.361], [-0.031, 2.625, 18.916], [6.951, 6.09, 18.925], [7.561, 9.667, 19.22], [2.119, 1.038, 23.785], [6.033, 10.245, 14.404], [4.22, 1.136, 17.348], [2.117, 10.104, 22.258], [5.622, 10.103, 22.256], [2.985, 3.604, 13.795], [3.869, 3.44, 21.779], [7.314, 9.583, 17.252], [5.622, 8.73, 23.726], [9.12, 8.729, 23.737], [7.38, 8.692, 21.774], [5.673, 10.01, 20.036], [2.117, 6.291, 23.786], [3.098, 6.735, 17.012], [3.87, 0.715, 21.97], [9.117, 4.849, 22.262], [7.369, 5.968, 21.966], [5.62, 1.038, 23.784], [7.926, 7.706, 19.319], [7.114, 2.92, 19.68], [3.869, 7.437, 23.358], [4.562, 7.949, 16.811], [0.361, 8.691, 21.774], [7.372, 3.442, 21.777], [9.398, 10.269, 20.068], [8.663, 0.196, 14.827], [2.579, 1.982, 19.662], [0.368, 0.718, 21.969], [2.116, 4.85, 22.264], [3.868, 5.965, 21.971], [0.656, 0.83, 19.649], [8.737, 4.69, 20.006], [5.621, 3.479, 23.732], [1.26, 9.042, 15.89], [7.372, 0.718, 21.966], [0.631, 6.492, 15.052], [5.588, 4.795, 20.169], [0.368, 3.44, 21.782], [2.115, 8.73, 23.726], [5.619, 6.29, 23.785], [7.372, 2.185, 23.36], [5.619, 4.851, 22.261], [9.471, 5.711, 16.147], [3.87, 8.69, 21.774], [-0.248, 3.896, 15.977], [0.293, 5.588, 17.94], [7.578, 9.099, 15.303], [3.852, 9.362, 15.403], [4.916, 2.125, 14.729], [2.161, 4.911, 20.087], [7.371, 7.437, 23.357], [3.582, 9.298, 18.082], [9.115, 3.477, 23.736], [2.408, 0.076, 16.43], [5.465, 2.721, 16.693], [0.366, 7.438, 23.359], [7.782, 1.346, 18.809], [9.116, 6.286, 23.786], [9.12, 10.099, 22.26], [9.119, 1.034, 23.787], [0.367, 5.966, 21.97], [3.815, 3.616, 19.611], [0.932, 0.318, 17.823], [2.21, 10.011, 20.16], [0.169, 4.456, 19.482], [2.119, 3.48, 23.737], [0.368, 2.184, 23.364], [2.925, 7.49, 19.582], [8.363, 5.466, 14.489], [7.268, 1.667, 13.494], [5.242, 2.139, 19.725], [6.623, 3.854, 18.051], [1.682, 1.509, 15.377], [5.269, 7.119, 18.569], [0.161, 2.73, 9.728], [5.024, 4.533, 15.343], [2.17, 4.687, 16.008], [9.438, 6.558, 12.632], [9.442, 1.686, 16.616], [7.244, 2.433, 15.877], [7.721, 5.934, 17.106], [6.64, 5.722, 15.377], [2.163, 1.727, 13.464], [7.508, 8.248, 13.24], [2.026, 9.048, 11.704], [3.819, 3.806, 17.67]]}, "run_times": ["melt and quench of 2 cells with the learned potential PET-MAD, 64 runs (163 atoms): 2,132 to 4,833 s each on 4 vCPUs (AMD EPYC, Intel Xeon).", "r²SCAN relaxation, 127 runs (163 atoms): 269 to 2,180 s each on 16 vCPUs (AMD EPYC, Intel Xeon).", "HSE06 single point, 4 runs (163 atoms): 701 to 1,604 s each on 16 vCPUs (AMD EPYC, Intel Xeon)."]}